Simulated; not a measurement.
{"formula": "Pd8SiSb2", "space_group": "C2/m", "property": "orbital make-up of the electronic states", "method": {"name": "r²SCAN, with Löwdin's projections of the states", "program": "our DFT code", "known_error": "In our tests on 61 crystals, our DFT code and VASP agreed within 0.05 eV on a centre and 1 point on a share nine times in ten, but another choice of orbitals often changes a share by 10 to 60% of itself, and typically moves a centre by 0.1 eV, or by 0.3 for an early metal's d and 0.7 for a metal's p."}, "notes": ["Our DFT code projects the states on free atoms' orbitals, made orthogonal by Löwdin's method, and our own script averages over energy, so counts and shares are approximate.", "A shell's centre is the mean energy of the middle 80% of its filled states, over all its element's atoms, and its marks are the means around their 10% and 90% points. Its count includes its share of the bonds, so a formally empty shell has one too.", "Energies are from the Fermi level, and states are counted down to −12 eV, or −17 for Si 3p, Sb 5s and Sb 5p. A shell may have gaps between its marks, so its centre is a mean and needn't be a level. Weight in a distant band can pull a mark far out, and the centre too.", "Densities of states are of both spins, and are converged to about 5%, except beside narrow peaks and in dips. Those at the Fermi level are averaged over about 0.1 eV, so beside a steep edge they take in its tail.", "The rest of the states lies in shells that aren't named, such as most elements' outer s, or in no orbital, as between the atoms. Most metals' empty p shells aren't projected on, so their neighbours' counts and shares take in part of that weight.", "These states are calculated without spin–orbit coupling, which would split Sb 5p."], "values": {"filled_shells": {"Pd 4d": {"electrons_per_atom": 9.4, "centre_eV": -3.14, "lower_mark_eV": -5.3, "upper_mark_eV": -1.4}, "Si 3p": {"electrons_per_atom": 2.7, "centre_eV": -4.37, "lower_mark_eV": -6.2, "upper_mark_eV": -0.9}, "Sb 5s": {"electrons_per_atom": 1.5, "centre_eV": -10.42, "lower_mark_eV": -11.5, "upper_mark_eV": -3.1}, "Sb 5p": {"electrons_per_atom": 3.2, "centre_eV": -4.58, "lower_mark_eV": -6.4, "upper_mark_eV": -0.8}}, "states_at_the_fermi_level_per_eV_per_atom": 0.29, "mean_states_per_eV_per_atom_in_ranges_from_the_fermi_level": {"−1.5 to 0 eV": 0.64, "−0.3 to 0 eV": 0.29, "0 to 0.3 eV": 0.31, "0 to 1.5 eV": 0.33}, "shares_at_the_fermi_level_percent": {"Pd 4d": 51, "Sb 5p": 24, "Si 3p": 7, "Sb 5s": 4, "the rest": 14}, "states_at_the_fermi_level_per_eV_per_atom_of_its_element": {"Pd 4d": 0.2, "Si 3p": 0.23, "Sb 5s": 0.055, "Sb 5p": 0.37}}, "structure": {"cell": {"a": 14.626, "b": 4.33, "c": 5.986, "beta": 110.68}, "sites": [["Pd", "4i", 0.0976, 0, 0.4165], ["Pd", "4i", 0.1532, 0, 0.9394], ["Pd", "4i", 0.3062, 0, 0.7382], ["Pd", "4i", 0.482, 0, 0.2093], ["Si", "2a", 0, 0, 0], ["Sb", "4i", 0.3228, 0, 0.3164]], "relaxed_in": "r²SCAN", "starting_structure": "a calculated one from the Alexandria database"}, "ground_state": {"method": "r²SCAN", "program": "our DFT code", "energy_above_hull_meV_per_atom": 38, "magnetic_order": "none"}, "notes_on_the_results": {"notes": ["Within 1.5 eV of the Fermi level the density of states, per eV and atom and averaged over about 0.1 eV, is highest (1.71) at the lower end of that range. Within 1.5 eV of the Fermi level it is lowest (0.27) at the upper end of that range."]}, "run_times": {"this_property": ["Our DFT code, r²SCAN single point with density of states (11 atoms, 567 k-points, 3,072-point k-mesh for the density of states): 86 s on 16 vCPUs (AMD EPYC)."]}}